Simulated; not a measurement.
{"formula": "BaGeO3", "space_group": "P2_12_12_1", "property": "Seebeck coefficient against doping and temperature", "of": {"carriers": "electrons"}, "method": {"name": "Boltzmann equation at a constant relaxation time, on HSE06's bands with spin–orbit coupling, as our own script fitted them to its levels and r²SCAN's", "program": "The DFT code and BoltzTraP2 26.3.1", "known_error": "In our only tests with gaps over 1 eV in r²SCAN, on three oxides and TiCoSb, whose gaps reach 2.2 eV, it fell short of all 14 measured coefficients, typically by a third. Our checks add no k-points between the lines that a note describes, so a value can occasionally be off by several times what they show, above all where many bands cross near an edge, as in a supercell."}, "notes": ["Each mass is that of one parabolic band with as many electrons and the same conductivity or Seebeck coefficient.", "The values without an axis are for grains of all orientations side by side.", "While one sign of carrier conducts, the coefficient depends on how the relaxation time changes with energy, and not on its length. The second set of values has scattering in proportion to the density of states, which in doped crystals missed measurements by more, nearly always falling short, and sometimes had the wrong sign.", "The highest power factor is sought among the dopings of 10¹⁷ to 10²¹ per cm³ that give the coefficient the carriers' own sign, and leave the Fermi level within 0.5 eV of the gap.", "Doping only moves the Fermi level in the static crystal's bands, which is crude at 10²¹ per cm³. Phonon drag and polarons are left out, and whether the crystal can be so doped or so heated isn't calculated.", "The remaining notes are on the crystal's structure and ground state.", "A real form can lie above another if it is made at high pressure or temperature. DFT can also misrank two forms, as r²SCAN puts rutile above anatase, and hcp Co above bcc.", "The gap in r²SCAN is typically 20 to 30% too narrow, by our tests."], "caution": "Some of these results are doubtful; see the notes after them.", "values": {"net_doping_per_cm3": [1e+18, 1e+19, 1e+20, 1e+21], "seebeck_coefficient_microvolt_per_K": {"300 K": [-381, -193, -58, null], "600 K": [-472, -277, -109, null], "900 K": [-525, -329, -149, null]}, "seebeck_coefficient_with_scattering_by_density_of_states_microvolt_per_K": {"300 K": [-336, -153, -36, null], "600 K": [-424, -231, -74, null], "900 K": [-475, -280, -106, null]}, "seebeck_coefficient_by_axis_microvolt_per_K": {"a": {"300 K": [-381, -193, -58, null], "600 K": [-471, -277, -108, null], "900 K": [-525, -328, -148, null]}, "b": {"300 K": [-381, -193, -58, null], "600 K": [-471, -276, -108, null], "900 K": [-524, -328, -148, null]}, "c": {"300 K": [-382, -193, -59, null], "600 K": [-472, -278, -110, null], "900 K": [-527, -331, -151, null]}}, "conductivity_over_relaxation_time_1e18_per_ohm_m_s": {"300 K": [0.066, 0.66, 6.3, null], "600 K": [0.064, 0.64, 6.2, null], "900 K": [0.063, 0.62, 6.0, null]}, "conductivity_over_relaxation_time_by_axis_1e18_per_ohm_m_s": {"a": {"300 K": [0.066, 0.66, 6.2, null], "600 K": [0.064, 0.64, 6.1, null], "900 K": [0.062, 0.62, 6.0, null]}, "b": {"300 K": [0.063, 0.63, 6.0, null], "600 K": [0.061, 0.61, 5.8, null], "900 K": [0.059, 0.59, 5.7, null]}, "c": {"300 K": [0.069, 0.69, 6.6, null], "600 K": [0.067, 0.67, 6.5, null], "900 K": [0.066, 0.66, 6.4, null]}}, "fermi_level_above_the_conduction_band_bottom_eV": {"300 K": [-0.05, 0.02, 0.18, null], "600 K": [-0.15, -0.03, 0.17, null], "900 K": [-0.28, -0.09, 0.14, null]}, "conductivity_mass_in_electron_masses": {"300 K": [0.43, 0.43, 0.45, null], "600 K": [0.44, 0.44, 0.46, null], "900 K": [0.45, 0.45, 0.47, null]}, "seebeck_mass_in_electron_masses": {"300 K": [0.42, 0.42, 0.43, null], "600 K": [0.42, 0.42, 0.43, null], "900 K": [0.43, 0.43, 0.43, null]}, "highest_power_factor_over_relaxation_time_1e10_W_per_m_K2_s": {"300 K": 2.7, "600 K": 7.4, "900 K": 14}, "doping_at_that_power_factor_per_cm3": {"300 K": 2e+19, "600 K": 7e+19, "900 K": 1e+20}, "seebeck_coefficient_at_that_power_factor_microvolt_per_K": {"300 K": -136, "600 K": -135, "900 K": -132}, "gap_of_these_bands_eV": 5.48}, "structure": {"cell": {"a": 4.625, "b": 5.733, "c": 12.88}, "sites": [["Ba", "4a", 0.2239, 0.1832, 0.3606], ["Ge", "4a", 0.1745, 0.8072, 0.5761], ["O", "4a", 0.2096, 0.2864, 0.9491], ["O", "4a", 0.2371, 0.1025, 0.5884], ["O", "4a", 0.2446, 0.6154, 0.6757]], "relaxed_in": "r²SCAN", "starting_structure": "a calculated one from the Materials Project"}, "ground_state": {"method": "r²SCAN", "program": "dft", "energy_above_hull_meV_per_atom": 15, "magnetic_order": "none"}, "notes_on_the_results": {"notes": ["The bands are r²SCAN's, corrected by a fit to HSE06's own levels at 38 k-points. Near the edges the fit misses a point that is left out of it by about 2 meV, on average.", "The bands have a gap of 5.48 eV, against a gap of 4.38 eV in r²SCAN with spin–orbit coupling.", "The sums count the calculated bands' states within 1.2 eV of the band edges, with BoltzTraP2's limit on the Fermi function's argument (fd._FD_XMAX) set to 60. For the second set, our script finds the mean squared velocity at each energy in bins of 0.005 meV, on up to eight randomly shifted k-meshes.", "BoltzTraP2 interpolated the bands from 549 k-points that symmetry leaves distinct, and misses further points near the edges by about 1 meV. The crystal's lattice planes lie up to 12.9 Å apart, so each k-point near a band edge was put on a line of 16 across the zone, at right angles to those planes. As a check, the sums were repeated with lines of half as many, and with a Fourier series that is smoother from one line to the next, each time with other random shifts. That changes the given tables of Seebeck coefficients and conductivities by 2% or less, with a coefficient's size taken as at least 86 μV/K and at most 500.", "A null Seebeck coefficient at one doping is where the Fermi level would lie over 0.5 eV beyond the gap, which wasn't calculated.", "The remaining notes are on the crystal's structure and ground state.", "The crystal lies 15 meV per atom above another structure of this formula, one from OQMD in space group C2/c."]}, "run_times": {"this_property": ["r²SCAN+SOC single point with band energies, 9 runs (20 atoms, 24 k-points): from 82 s (bands at 8 k-points) to 12 min (bands at 87 k-points) on 16 vCPUs, summing to 43 min.", "Gaussian-process model of a hybrid's correction to the bands, 3 runs: 2 s each on 4 vCPUs (AMD EPYC), summing to 6 s.", "HSE06+SOC single point with band energies, 4 runs (20 atoms, 18 k-points, light settings): from 5.6 min (bands at 6 k-points) to 13 min (bands at 9 k-points) on 32 vCPUs (AMD EPYC), summing to 35 min.", "BoltzTraP2, band interpolation and Boltzmann transport, 3 runs (20 atoms, 40 bands): from 57 s to 80 s (both of those: 549 irreducible k-points) on 4 vCPUs (AMD EPYC), summing to 3.4 min.", "Together these used 30 vCPU-hours."]}}